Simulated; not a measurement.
{"formula": "V5Ru2Rh", "space_group": "I4/mmm", "property": "electric field gradients and quadrupole couplings", "method": {"name": "r²SCAN", "program": "dft", "known_error": "In our tests on 74 crystals, none a known magnet or with a U, 83 quadrupole couplings lay typically 10% from the measured ones, but small ones can be far off, and in four salts with nearly degenerate d orbitals Fe's Mössbauer splittings were mostly 1.6 to 3 times too large."}, "notes": ["The gradients are for atoms at rest. Vzz is the tensor's principal value of largest size. A coupling is the size of eQVzz/h, for the isotope's tabulated quadrupole moment Q (Stone, IAEA, INDC(NDS)-0833, 2021). A site's number counts its element's sites in the structure's order.", "The gradients are those of the magnetic state, whose order, uneven filling of the orbitals or slight distortion can give a site a gradient or an asymmetry that the structure's symmetry forbids. Where it makes a site's atoms differ, the largest is given. An NQR line leaves out the hyperfine field of that order, which would split it.", "The remaining notes are on the crystal's structure and ground state.", "r²SCAN can give a metal moments that are too large, or that the real one lacks, and can choose the wrong order."], "caution": "Some of these results are doubtful; see the notes after them.", "values": {"sites": {"V1": {"Vzz_1e21_V_per_m2": 1.06, "asymmetry": 0.0, "Vzz_axis": "along c", "isotope": "51V", "quadrupole_coupling_size_MHz": 1.34, "highest_NQR_line_MHz": 0.286}, "V2": {"Vzz_1e21_V_per_m2": -0.76, "asymmetry": 0.93, "Vzz_axis": "towards a neighbouring V", "isotope": "51V", "quadrupole_coupling_size_MHz": 0.95, "highest_NQR_line_MHz": 0.185}, "Ru": {"Vzz_1e21_V_per_m2": -8.73, "asymmetry": 0.45, "isotope": "101Ru", "quadrupole_coupling_size_MHz": 97.1, "highest_NQR_line_MHz": 28.1}, "Rh": {"Vzz_1e21_V_per_m2": -6.84, "asymmetry": 0.0}}}, "structure": {"cell": {"a": 5.981, "c": 6.009}, "sites": [["V", "2a", 0, 0, 0], ["V", "8f", 0.25, 0.25, 0.25], ["Ru", "4c", 0, 0.5, 0], ["Rh", "2b", 0, 0, 0.5]], "relaxed_in": "r²SCAN", "starting_structure": "a calculated one from the Alexandria database"}, "ground_state": {"method": "r²SCAN", "program": "dft", "energy_above_hull_meV_per_atom": 50, "magnetic_order": "ferrimagnetic"}, "notes_on_the_results": {"notes": ["By Löwdin's projections, V1's d orbitals hold 4.02 electrons, and dxy + dx²−y² − (dxz + dyz)/2 − dz² is +0.02, with z along the axis of Vzz; V2's d orbitals hold 3.86 electrons, and dxy + dx²−y² − (dxz + dyz)/2 − dz² is −0.24, with z along the axis of Vzz. These counts move charge from anions to cations, so they compare only between sites with like neighbours, and to about 0.03 electron. A positive imbalance makes Vzz more positive, but uneven p orbitals, which aren't counted, often outweigh it.", "At Ru and Rh, a coarser mesh of k-points may change the gradient by up to a quarter, or by 0.04 × 10²¹ V/m² where it is small.", "Where the asymmetry is near 1, Vzz's sign and axis say little."]}, "run_times": {"this_property": ["r²SCAN single point with electric field gradients, 2 runs (8 atoms, spin-polarised): 33 s (12×12×12 k-mesh) and 57 s (16×16×16 k-mesh) on 16 vCPUs (AMD EPYC).", "r²SCAN single point (8 atoms, 864 k-points, spin-polarised): 76 s on 4 vCPUs (AMD EPYC).", "Together these used 29 vCPU-minutes."]}}